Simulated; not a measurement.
{"formula": "Cu3Se2", "space_group": "R3m", "property": "electric field gradients and quadrupole couplings", "method": {"name": "r²SCAN", "program": "dft", "known_error": "In our tests on 74 crystals, 83 quadrupole couplings of various elements lay typically 10% from the measured ones, and within 25% four times in five, though small ones can be far off."}, "notes": ["The gradients are for atoms at rest. Vzz is the tensor's principal value of largest size. A coupling is the size of eQVzz/h, for the isotope's tabulated quadrupole moment Q (Stone, IAEA, INDC(NDS)-0833, 2021). A site's number counts its element's sites in the structure's order."], "caution": "Some of these results are doubtful; see the notes after them.", "values": {"sites": {"Cu1": {"Vzz_1e21_V_per_m2": -1.33, "asymmetry": 0.0, "Vzz_axis": "along c (towards a neighbouring Se)", "isotope": "63Cu", "quadrupole_coupling_size_MHz": 7.08, "highest_NQR_line_MHz": 3.54}, "Cu2": {"Vzz_1e21_V_per_m2": -0.37, "asymmetry": 0.0, "Vzz_axis": "along c (towards a neighbouring Se)", "isotope": "63Cu", "quadrupole_coupling_size_MHz": 1.94, "highest_NQR_line_MHz": 0.972}, "Cu3": {"Vzz_1e21_V_per_m2": 1.76, "asymmetry": 0.0, "Vzz_axis": "along c (towards a neighbouring Se)", "isotope": "63Cu", "quadrupole_coupling_size_MHz": 9.38, "highest_NQR_line_MHz": 4.69}, "Se1": {"Vzz_1e21_V_per_m2": 5.53, "asymmetry": 0.0}, "Se2": {"Vzz_1e21_V_per_m2": -6.77, "asymmetry": 0.0}}}, "structure": {"cell": {"a": 3.965, "c": 19.71}, "sites": [["Cu", "3a", 0, 0, 0], ["Cu", "3a", 0, 0, 0.2419], ["Cu", "3a", 0, 0, 0.4925], ["Se", "3a", 0, 0, 0.1199], ["Se", "3a", 0, 0, 0.6229]], "relaxed_in": "r²SCAN", "starting_structure": "a calculated one from the Alexandria database"}, "ground_state": {"method": "r²SCAN", "program": "dft", "energy_above_hull_meV_per_atom": 50, "magnetic_order": "none"}, "notes_on_the_results": {"notes": ["By Löwdin's projections, Cu1's d orbitals hold 9.78 electrons, and dxy + dx²−y² − (dxz + dyz)/2 − dz² is +0.01, with z along the axis of Vzz; Cu2's d orbitals hold 9.80 electrons, and dxy + dx²−y² − (dxz + dyz)/2 − dz² is +0.02, with z along the axis of Vzz; Cu3's d orbitals hold 9.74 electrons, and dxy + dx²−y² − (dxz + dyz)/2 − dz² is −0.01, with z along the axis of Vzz. These counts move charge from anions to cations, so they compare only between sites with like neighbours, and to about 0.03 electron. A positive imbalance makes Vzz more positive, but uneven p orbitals, which aren't counted, often outweigh it.", "At Se1 and Se2, a coarser mesh of k-points may change the gradient by up to a quarter, or by 0.04 × 10²¹ V/m² where it is small.", "The remaining notes are on the crystal's structure and ground state.", "The crystal lies 50 meV per atom above another structure of this formula, a measured one (COD 9009856) in space group P-42_1m."]}, "run_times": {"this_property": ["r²SCAN single point with electric field gradients (5 atoms, 5,324 k-points): 13 s on 16 vCPUs (AMD EPYC).", "r²SCAN single point with electric field gradients (5 atoms, 2,048 k-points): 26 s on 4 vCPUs (AMD EPYC).", "r²SCAN single point (5 atoms, 1,323 k-points): 21 s on 4 vCPUs (AMD EPYC).", "Together these used 6.6 vCPU-minutes."]}}